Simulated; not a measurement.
{"formula": "Li3Sc2PaS6", "space_group": "C2/m", "property": "relaxed structure and formation energy", "method": {"name": "r²SCAN", "program": "dft", "known_error": "On compounds of Pa to Cm in our tests, with or without rVV10, it missed over 50 measured formation enthalpies by 0.07 to 0.08 eV per atom and 147 volumes by 2.2% on average. Its competing phases and elements may have used any of our builds. Put on one zero, their energies agreed within 0.13 meV per atom in nine of ten, but about one magnetic run in fifty ended in another state."}, "notes": ["A learned potential took the relaxation's first steps, and DFT finished it. No distortion of lower symmetry was looked for, except any that an order of spins or orbitals brings, so the crystal may be unstable against one.", "The values with spin–orbit coupling rest on a further run, with no atom moved and the spins started along c. All the others leave it out. With Pa to Cm we haven't tested the coupling's effect on the formation energy against measurement, and it can differ much between functionals and between programs.", "The hull is built from a list of measured and predicted phases of these elements, in the same method. Most of those were relaxed by a learned potential and then loosely by DFT, which in a few left the potential's cell as it was.", "In our tests the cohesive energies of 22 transition metals missed by 0.4 eV per atom on average, and a compound carries its elements' errors in proportion.", "In our tests the cohesive energies of Th to Cm missed by up to 1 eV per atom.", "The states at the Fermi level are averaged over about 0.1 eV.", "A label such as Li1 counts that element's sites, in the structure's order.", "The formation energy is relative to bcc Li, hcp Sc (ferromagnetic in r²SCAN, unlike the real metal; the moments lower that metal by about 40 meV per Sc atom), tetragonal Pa and orthorhombic S₈.", "Our list of phases has no other structure of this formula, so none was compared.", "Few compounds of Pa have been made, so a missing competing phase is likelier than usual.", "A partly filled 5f shell has several states in r²SCAN, and a calculation can end in one that is up to 0.1 eV per atom above the lowest, with another gap and another ranking of the magnetic orders.", "The moments on protactinium are the spins alone, without the orbital moment, which opposes the spin and is usually as large or larger. The real moments on protactinium, and their order, may be quite different, or they may vanish.", "Protactinium has no stable isotope, so this crystal is radioactive.", "r²SCAN puts the filled 5f levels of protactinium too high and the empty ones too low, which can close a gap.", "r²SCAN can give a metal moments that are too large, or that the real one lacks, and can choose the wrong order."], "structure": {"cell": {"a": 6.53, "b": 11.311, "c": 6.522, "beta": 109.42}, "sites": [["Li", "2a", 0, 0, 0], ["Li", "4g", 0, 0.3306, 0], ["Sc", "4h", 0, 0.1664, 0.5], ["Pa", "2d", 0, 0.5, 0.5], ["S", "4i", 0.2376, 0, 0.7484], ["S", "8j", 0.2452, 0.1726, 0.253]], "relaxed_in": "r²SCAN", "before_relaxation": {"source": "a calculated one from the Alexandria database", "space_group": "C2/m", "cell": {"a": 6.498, "b": 11.257, "c": 6.535, "beta": 109.35}, "sites": [["Li", "2a", 0, 0, 0], ["Li", "4g", 0, 0.3316, 0], ["Sc", "4h", 0, 0.1664, 0.5], ["Pa", "2d", 0, 0.5, 0.5], ["S", "4i", 0.2417, 0, 0.749], ["S", "8j", 0.2466, 0.1708, 0.2519]]}}, "values": {"formation_energy_eV_per_atom": -1.892, "energy_above_hull_meV_per_atom": 41, "cohesive_energy_eV_per_atom": 4.97, "band_gap_eV": 0.0, "states_at_fermi_level_per_eV_per_atom": 0.36, "unenhanced_sommerfeld_coefficient_mJ_per_K2_per_mol_of_atoms": 0.85, "density_g_per_cm3": 3.91, "volume_Å3_per_atom": 18.93, "magnetic_order": "antiferromagnetic", "kind_of_order_is_decided_in_this_method": true, "net_moment_μB_per_formula_unit": 0.0, "formation_energy_with_spin_orbit_eV_per_atom": -1.893, "band_gap_with_spin_orbit_eV": 0.0, "states_at_fermi_level_with_spin_orbit_per_eV_per_atom": 0.37, "dimensions_of_bonding": 3, "is_polar": false, "nearest_neighbours_Å": {"Li–S": 2.59, "Sc–S": 2.62, "Pa–S": 2.72}, "neighbours": {"Li1": "6 S (2 at 2.61 and 4 at 2.71 Å) [LiS₆ octahedron]", "Li2": "6 S (2 at 2.59, 2 at 2.70 and 2 at 2.73 Å) [LiS₆ octahedron]", "Sc": "6 S (2 at 2.62 and 4 at 2.63 Å) [ScS₆ octahedron]", "Pa": "6 S at 2.72 Å [PaS₆ octahedron]", "S1": "3 Li (1 at 2.61 and 2 at 2.73 Å), 2 Sc at 2.63 Å and 1 Pa at 2.72 Å", "S2": "3 Li (1 at 2.59, 1 at 2.70 and 1 at 2.71 Å), 2 Sc at 2.62 and 2.63 Å and 1 Pa at 2.72 Å"}, "shortest_distances_of_other_pairs_Å": {"Li–Li": 3.74, "Li–Sc": 3.75, "Sc–Sc": 3.76, "Sc–Pa": 3.77, "Li–Pa": 3.77}, "lowest_mixture_of_other_formulas": [{"formula": "LiScS2", "space_group": "R-3m", "share_of_atoms": 0.667, "formation_energy_eV_per_atom": -2.023, "structure_is_from": "the Materials Project"}, {"formula": "Pa2S3", "space_group": "Pnma", "share_of_atoms": 0.208, "formation_energy_eV_per_atom": -1.901, "structure_is_by_analogy": true}, {"formula": "Li2S", "space_group": "Fm-3m", "share_of_atoms": 0.125, "formation_energy_eV_per_atom": -1.511, "structure_is_from": "the Materials Project"}], "energy_above_that_mixture_meV_per_atom": 41}, "notes_on_the_results": {"notes": ["Through its 6 S, each Li shares edges with 6 Li, 4 Sc and 2 Pa, and corners with 4 Sc and 2 Pa. Through its 6 S, Sc shares edges with 6 Li, 3 Sc and 3 Pa, and corners with 6 Li. Through its 6 S, Pa shares edges with 6 Li and 6 Sc, and corners with 6 Li."]}, "run_times": {"relaxation_and_ground_state": ["The learned potential PET-MAD, first guess at the structure, which DFT may not use (12 atoms): 9 s on 4 vCPUs (Intel Xeon).", "r²SCAN single point (12 atoms, 36 k-points, spin-polarised): 15 s on 4 vCPUs (Intel Xeon).", "r²SCAN single point, 13 runs: from 6 s (12 atoms, 6×6×6 k-mesh, light settings) to 60 s (48 atoms, 60 k-points, spin-polarised, light settings) on 16 vCPUs, summing to 5.6 min.", "r²SCAN relaxation (12 atoms, 192 k-points, spin-polarised, 5 steps): 34 s on 16 vCPUs (Intel Xeon).", "r²SCAN single point with band energies (24 atoms, 256 k-points, bands at 162 k-points, spin-polarised): 39 s on 16 vCPUs (AMD EPYC).", "r²SCAN single point with density of states (24 atoms, 50 k-points, 400-point k-mesh for the density of states, spin-polarised): 26 s on 16 vCPUs (Intel Xeon).", "r²SCAN+SOC single point with density of states (24 atoms, 50 k-points, 400-point k-mesh for the density of states): 1.9 min on 16 vCPUs (Intel Xeon).", "Together these used 2.5 vCPU-hours."]}}